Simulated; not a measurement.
{"formula": "InAs", "space_group": "Fm-3m", "property": "optical response and colour of a metal", "method": {"name": "r²SCAN", "program": "dft", "known_error": "In our tests on 21 metals, its reflectance near 633 nm missed the measured one by 4 percentage points in the median, but by 19 to 28 in copper, TiN and AuAl₂, and in an earlier test by 38 in VN."}, "notes": ["The spectrum is that of independent particles, without local fields or spin–orbit coupling. The free electrons' damping isn't calculated, but taken as 0.1 eV. The transitions between bands are smeared by 0.1 eV, and their lifetimes, which would smooth peaks and dips, are left out.", "A reflectance is a flat surface's at normal incidence, and the colour is that of its mirror reflection in daylight. They and ε are means over polarisations. The film is free-standing and has that mean ε, and the sunlight is AM1.5G. The sphere is far smaller than the wavelength, and a value for a range is a mean over photon energy.", "The lowest plasmon is taken as the first energy at which ε₁ rises through zero with an ε₂ under 2, or under 5 if that zero is sharp. The strongest peak of energy loss can lie far higher.", "The remaining notes are on the crystal's structure and ground state.", "A real form can lie above another if it is made at high pressure or temperature. DFT can also misrank two forms, as r²SCAN puts rutile above anatase, and hcp Co above bcc."], "values": {"unscreened_plasma_energy_of_free_electrons_eV": 6.75, "lowest_plasmon_eV": 1.43, "interband_onset_eV": null, "width_of_clear_window_above_plasmon_eV": 0.0, "reflectance_percent": {"450 nm": 66, "550 nm": 59, "633 nm": 51, "650 nm": 50}, "permittivity_at_633_nm": {"ε1": 24, "ε2": 21}, "interband_ε2": {"0.5 eV": 8.3, "0.75 eV": 3.1, "1 eV": 2.3, "1.25 eV": 2.1, "1.5 eV": 2.2, "2 eV": 23, "3 eV": 27, "5 eV": 4.3}, "colour_CIELAB": {"L*": 81, "a*": -2, "b*": -7, "C*": 8}, "sunlight_absorbed_by_an_opaque_piece_percent": 38, "daylight_through_a_10_nm_film_percent": 12, "absorption_of_a_small_sphere_in_water_um2_per_um3": {"400 to 700 nm": 6.3, "700 to 1350 nm": 9.1}, "mean_interband_ε2_from_800_to_2500_nm": 2.9}, "structure": {"cell": {"a": 5.685}, "sites": [["In", "4a", 0, 0, 0], ["As", "4b", 0.5, 0.5, 0.5]], "relaxed_in": "r²SCAN", "starting_structure": "a calculated one from the Materials Project"}, "ground_state": {"method": "r²SCAN", "program": "dft", "energy_above_hull_meV_per_atom": 241, "magnetic_order": "none"}, "notes_on_the_results": {"notes": ["With the transitions between bands, the lowest plasmon lies at 1.43 eV, where the mean ε₁ rises through zero and ε₂, with the free electrons' part, is 3.7. With such a loss a zero counts only if its width is under a fifth of its energy, and this one's width is 0.15 eV, which depends on the assumed damping.", "Up to 8 eV, the mean ε₂ of the transitions between bands has local peaks of 39 at 2.4 eV and 5.7 at 6.8 eV. It is already over 1 at 0.3 eV, the lowest energy that is looked at, so no onset is given. It is over 1 at the plasmon, so no clear window, in which it would stay under 1, opens there.", "Between 0.5 and 5 eV, a small sphere of it in water absorbs with its most prominent peak at 1.36 eV, where its cross-section for each volume is 37 μm² per μm³ and ε is −3.3 + 4.0i. By 5 eV that cross-section has risen further, to 110. The sphere's plasmon needs ε₁ near −3.5 and a small ε₂.", "The remaining notes are on the crystal's structure and ground state.", "The crystal lies 241 meV per atom above another structure of this formula, a measured one (COD 1537448) in space group F-43m."]}, "run_times": {"this_property": ["r²SCAN single point with independent-particle optics (2 atoms, 11×11×11 k-mesh, 14 empty bands): 25 s on 4 vCPUs (AMD EPYC)."]}}